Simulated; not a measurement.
{"formula": "MgCdTe2", "space_group": "P3m1", "property": "point defect", "of": {"defect": "Cd on Te's site", "site": ["Te", "1a", 0, 0, 0.6266]}, "method": {"name": "r²SCAN+rVV10 supercell at one k-point, searched from several starting structures in PBEsol, corrected for its size, and set against HSE06's band edges", "program": "VASP 6.6.1, with our DFT code for the band edges and the permittivity, and pydefect 0.10.1 for the correction", "known_error": "This sort of defect wasn't checked systematically, but donors' levels deeper than 0.1 eV were 0.4 eV from measured ones on average, and anion vacancies' 0.6 eV; formation energies were 0.5 eV off for Schottky and Frenkel pairs, nearly all in halides, and a like calculation of neutral oxygen vacancies was 0.8 eV off."}, "notes": ["Charges from +2 to −4 were calculated, in a supercell of 48 atoms whose images lie 11.8 Å apart. There, at one mean-value k-point, away from Γ, VASP relaxed 25 defect structures with PBEsol, and then, with r²SCAN+rVV10, the best at each charge that the defect held. A relaxation stops, often at its first step in the second functional, once it is predicted to gain under 4 meV more in the first or 8 meV in the second, and that gain is counted. One that runs out of steps may have up to 50 meV left. The size correction (after Kumagai and Oba) uses a static permittivity of 8.5 to 8.7 by axis. Of two sites it is on the one that is lowest at a charge of −4, by 0.90 eV in PBEsol. Its other charges were started only there, and on another site its levels may differ.", "The remaining notes are on the crystal's structure and ground state.", "The gap in r²SCAN+rVV10 is typically 20 to 30% too narrow, by our tests.", "With spin–orbit coupling a gap in r²SCAN+rVV10 is usually too narrow, so it needn't be nearer the real one than the gap without."], "caution": "Some of these results are doubtful; see the notes after them.", "structure": {"cell": {"a": 4.584, "c": 7.483}, "sites": [["Mg", "1a", 0, 0, 0], ["Cd", "1b", "1/3", "2/3", 0.4951], ["Te", "1a", 0, 0, 0.6266], ["Te", "1b", "1/3", "2/3", 0.1175]], "relaxed_in": "r²SCAN+rVV10", "starting_structure": "a calculated one from the Alexandria database"}, "values": {"host_band_gap_eV": 2.22, "stable_charges": [2, 1, 0, -1], "transition_levels": [{"charges": "+2/+1", "above_valence_band_eV": 1.15, "below_conduction_band_eV": 1.08}, {"charges": "+1/0", "above_valence_band_eV": 1.2, "below_conduction_band_eV": 1.03}, {"charges": "0/-1", "above_valence_band_eV": 2.13, "below_conduction_band_eV": 0.09}], "formation_energy_with_fermi_level_at_valence_band_top_eV": {"+2": 0.01, "+1": 1.15, "0": 2.35, "-1": 4.48, "-2": 6.81, "-3": 9.59}, "formation_energy_with_fermi_level_in_mid_gap_eV": 2.23, "growth_for_these_energies": {"favours_the_defect": "most", "chemical_potentials_from_elements_at_0_K_eV": {"Cd": 0.0, "Te": -1.03}, "in_equilibrium_with": ["elemental Cd", "solid CdTe from the Materials Project"]}, "opposite_growth": {"chemical_potentials_from_elements_at_0_K_eV": {"Cd": -0.94, "Te": -0.09}, "in_equilibrium_with": ["solid CdTe from the Materials Project", "solid MgTe from the Materials Project", "solid MgTe₂ from the Materials Project"], "adds_to_formation_energy_eV": 1.89}, "unpaired_electrons": {"+2": 0, "+1": 1, "0": 0, "-1": 1}, "capture_of_a_carrier": {"charge_before": 1, "captures": "hole", "zero_phonon_line_eV": 1.15, "relaxation_energy_eV": 0.39, "mean_phonon_energy_meV": 12, "huang_rhys_factor": null, "classical_barrier_to_nonradiative_capture_eV": 0.36, "emission_peak_if_radiative_eV": 0.75, "emission_width_at_300_K_eV": 0.34}}, "ground_state": {"method": "r²SCAN+rVV10", "program": "our DFT code", "energy_above_hull_meV_per_atom": 4, "magnetic_order": "none"}, "notes_on_the_results": {"notes": ["Aligned by the mean electrostatic potential, HSE06's valence-band top lies 0.24 eV below r²SCAN+rVV10's, and its conduction-band bottom 0.14 eV above r²SCAN+rVV10's, whose gap is 1.84 eV with the supercell's settings. These values leave out spin–orbit coupling, which narrows the ground state's gap by 0.25 eV. Unless it is said below, a deep level stays put while those edges move, so its depth changes by that edge's shift.", "At a charge of −1, with one unpaired electron and 54% of the atoms' spin on three Cd, it has 3 Cd at 2.70 to 2.73 Å and 1 Mg at 2.99 Å, where Te had 1 Mg at 2.79 Å and 3 Cd at 2.82 Å, and lies 0.3 Å off the site, and one Cd atom has moved 1.5 Å off its site. At a charge of 0, it has 3 Cd at 2.71 to 2.98 Å, where Te had 1 Mg at 2.79 Å and 3 Cd at 2.82 Å (of which 1 Mg is now 3.82 Å away), and lies 0.7 Å off the site, and one Mg atom has moved 1.5 Å away from the defect's site. At a charge of +1, with one unpaired electron and 56% of the atoms' spin on three Cd, it has 3 Cd at 2.82 to 3.08 Å, where Te had 1 Mg at 2.79 Å and 3 Cd at 2.82 Å (of which 1 Mg is now 4.37 Å away), and one Mg atom has moved 1.4 Å away from the defect's site. At a charge of +2, it has 2 Cd at 3.02 Å, where Te had 1 Mg at 2.79 Å and 3 Cd at 2.82 Å (of which 1 Mg is now 3.75 Å away and 1 Cd is now 4.44 Å away), and lies 1.1 Å off the site, and one Mg atom has moved 1.6 Å away from the defect's site.", "These energies put the crystal 4 meV per atom above its competing phases of other formulas, which is within the functional's error, so it is taken as level with them, which narrows the chemical potentials' range or fixes them.", "At a charge of +1 the defect can capture a hole from the valence-band top, which frees 1.15 eV. The atoms then move, by 14.8 amu^½ Å in mass-weighted distance, and give 0.39 eV to phonons, so the emission peaks at 0.75 eV. Of that relaxation, 0.09 eV is the correction for the cell's size, mostly for the ions' polarisation beyond it. The motion and its forces are only those within the cell. By the forces that set off that motion, the phonons' mean energy is 12 meV, and so the Huang–Rhys factor is 32. That makes the band 0.16 eV wide at half its height in the cold, and 0.34 eV at 300 K. The two states' parabolas cross 0.36 eV up, which is the classical barrier to capture without light. Any error in HSE06's gap passes into these energies. Stiff modes rule the phonons' mean energy, and far softer ones the atoms' motion, so that Huang–Rhys factor can't be trusted. In our tests in GaN, this method's emission peaks were 0.15 to 0.9 eV too low.", "With the Fermi level at the valence-band top, the formation energy is 12.87 eV at a charge of −4. By these runs that charge is never stable, and in a larger cell the defect may not keep it.", "At a charge of −2 and −3, where it isn't stable, the last carriers may be the band's own, which only so small a cell holds near the defect. The size correction reaches 1.7 eV, so the energy at a charge of −3 is less sure. The level (0/−1) lies inside r²SCAN's own conduction band, and would leave the gap if it moved with that edge to HSE06's. The level (0/−1) lies so near the conduction-band bottom that the charge −1 may not be stable. The charge +1 is stable by only 0.02 eV, which is within this method's error, so it may not be stable at all. Only the nearest neighbours are listed, so longer bonds may be left out.", "Another form of this crystal is 1 meV per atom lower, so this one may be unstable to a distortion that this supercell can't hold."]}, "run_times": {"this_property": ["Our DFT code, r²SCAN single point, 2 runs (4 atoms): 5 s (75 k-points) and 7 s (320 k-points) on 4 vCPUs (AMD EPYC).", "Our DFT code, r²SCAN single point with band energies, 3 runs (4 atoms): from 5 s (75 k-points, bands at 7 k-points) to 9 s (75 k-points, bands at 68 k-points) on 4 vCPUs (AMD EPYC), summing to 22 s.", "Our DFT code, HSE06 single point with band energies (4 atoms, 75 k-points, bands at 1 k-point): 17 s on 16 vCPUs (AMD EPYC).", "Our DFT code, r²SCAN DFPT Γ-point phonons, permittivity and Born charges with their ground state (4 atoms, 144 k-points, further k-points of its own for the field's response): 69 s on 4 vCPUs (AMD EPYC).", "pydefect, finite-size charge corrections, 28 runs: 2 to 3 s each on 4 vCPUs, summing to 66 s.", "Its runs, timed or not, include those on the perfect crystal, and any on an element, but not those behind its hull of competing phases."]}}